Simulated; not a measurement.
{"formula": "FrMn(SeO4)2", "space_group": "C2/m", "property": "relaxed structure and formation energy", "method": {"name": "r²SCAN+U (U = 1.7 eV on Mn)", "program": "dft", "known_error": "On oxides and halides with a U in our tests, it missed measured formation enthalpies by 0.03 eV per atom and volumes by 1% on average."}, "notes": ["DFT took every step of the relaxation. No distortion of lower symmetry was looked for, except any that an order of spins or orbitals brings, so the crystal may be unstable against one.", "The values with spin–orbit coupling rest on a further run, with no atom moved and the spins started along c. All the others leave it out.", "The hull is built from a list of measured and predicted phases of these elements, in the same method. Most of those were relaxed by a learned potential and then loosely by DFT, which in a few left the potential's cell as it was.", "The energies of the metals with a U, and of O₂, F₂ and Cl₂, each have a shift that is fitted to measured formation enthalpies.", "A label such as O1 counts that element's sites, in the structure's order.", "Our list of phases has no other structure of this formula, so none was compared.", "Nearly all the compounds of Fr from which the hull is built are copies of like elements' compounds, so a missing competing phase is likelier than usual.", "Francium has no stable isotope, so this crystal is radioactive.", "Its gap is called direct or indirect in the zone of the magnetic cell, which is twice as large as the crystal's primitive cell and folds its bands.", "In our tests on oxides, the gap in r²SCAN with a U missed measured ones by 0.5 eV on average, and was about as often too wide as too narrow.", "r²SCAN+U can choose the wrong magnetic order, or give one to a crystal that really has none."], "caution": "Some of these results are doubtful; see the notes after them.", "values": {"formation_energy_eV_per_atom": -1.285, "energy_above_hull_meV_per_atom": 0, "band_gap_eV": 1.31, "gap_is_direct": true, "least_direct_gap_eV": 1.31, "density_g_per_cm3": 4.44, "volume_Å3_per_atom": 17.58, "magnetic_order": "antiferromagnetic", "kind_of_order_is_decided_in_this_method": true, "net_moment_μB_per_formula_unit": 0.0, "formation_energy_with_spin_orbit_eV_per_atom": -1.283, "band_gap_with_spin_orbit_eV": 1.31, "dimensions_of_bonding": 3, "is_polar": false, "nearest_neighbours_Å": {"Se–O": 1.62, "Mn–O": 1.95, "Fr–O": 3.23}, "neighbours": {"Fr": "10 O (2 at 3.23, 4 at 3.33 and 4 at 3.39 Å)", "Mn": "6 O (4 at 1.95 and 2 at 2.15 Å) [MnO₆ octahedron, uneven bonds]", "Se": "4 O (2 at 1.62 and 2 at 1.68 Å) [SeO₄ tetrahedron, angles 105 to 117°]", "O1": "1 Se at 1.62 Å and 1 Mn at 2.15 Å (Se–O–Mn 141°)", "O2": "1 Se at 1.62 Å and 3 Fr (1 at 3.23 and 2 at 3.39 Å)", "O3": "1 Se at 1.68 Å, 1 Mn at 1.95 Å (Se–O–Mn 132°) and 1 Fr at 3.33 Å"}, "lowest_mixture_of_other_formulas": [{"formula": "Fr2Se2O7", "space_group": "C2/c", "share_of_atoms": 0.458, "formation_energy_eV_per_atom": -1.277, "structure_is_by_analogy": true}, {"formula": "Mn(SeO3)2", "space_group": "P2_1/c", "share_of_atoms": 0.375, "formation_energy_eV_per_atom": -1.211, "structure_is_from": "the Materials Project"}, {"formula": "MnO2", "space_group": "P4_2/mnm", "share_of_atoms": 0.125, "formation_energy_eV_per_atom": -1.836, "structure_is_from": "the Materials Project"}, {"formula": "O2", "share_of_atoms": 0.042}], "energy_above_that_mixture_meV_per_atom": -16}, "structure": {"cell": {"a": 8.868, "b": 5.359, "c": 8.892, "beta": 93.42}, "sites": [["Fr", "2a", 0, 0, 0], ["Mn", "2c", 0, 0, 0.5], ["Se", "4i", 0.3727, 0, 0.6713], ["O", "4i", 0.2415, 0, 0.5364], ["O", "4i", 0.3188, 0, 0.842], ["O", "8j", 0.0138, 0.251, 0.3431]], "relaxed_in": "r²SCAN+U (U = 1.7 eV on Mn)", "before_relaxation": {"source": "a guess, made by putting other elements into another crystal's structure, with its cell estimated from like compounds, by learned potentials and a fit to DFT's volumes", "space_group": "C2/m", "cell": {"a": 8.962, "b": 5.445, "c": 8.616, "beta": 93.02}, "sites": [["Fr", "2a", 0, 0, 0], ["Mn", "2c", 0, 0, 0.5], ["Se", "4i", 0.3716, 0, 0.6733], ["O", "4i", 0.2418, 0, 0.5314], ["O", "4i", 0.316, 0, 0.851], ["O", "8j", 0.0148, 0.2509, 0.3398]]}}, "notes_on_the_results": {"notes": ["Through its 6 O, Mn shares corners with 6 Se. Through its 4 O, Se shares corners with 3 Mn. That count leaves out Fr.", "The formation energy is relative to bcc Fr (a calculated form, as the solid has never been made), Mn's fitted energy, trigonal Se and O₂'s fitted energy.", "The relaxed crystal is itself among the listed phases, one built by analogy with a form of CsMnSe₂O₈.", "Occupations of the d shells' natural orbitals, out of 1 for each spin, with U = 1.7 eV on Mn: Mn, majority 0.99 × 3, 0.98, 0.44 and minority 0.22, 0.13, 0.08, 0.06, 0.05.", "The electrons with a U may settle in several states, and this is the lowest that a search found in this cell."]}, "run_times": {"relaxation_and_ground_state": ["r²SCAN+U single point, 9 runs (spin-polarised): from 11 s (12 atoms, 32 k-points, light settings) to 38 s (12 atoms, 50 k-points) on 4 vCPUs, summing to 3.1 min.", "r²SCAN+U single point, 5 runs (spin-polarised): from 16 s (24 atoms, 18 k-points, light settings) to 96 s (12 atoms, 200 k-points) on 16 vCPUs (Intel Xeon), summing to 4.0 min.", "r²SCAN+U search for the lowest filling of the orbitals, 2 runs (spin-polarised, light settings): 9 s (12 atoms, 18 k-points) and 12 s (24 atoms, 9 k-points) on 4 vCPUs.", "r²SCAN+U relaxation (12 atoms, 50 k-points, spin-polarised, 8 steps): 35 s on 16 vCPUs (AMD EPYC).", "r²SCAN+U single point with band energies, 4 runs (24 atoms, spin-polarised): from 41 s (16 k-points, bands at 17 k-points) to 2.0 min (100 k-points, bands at 75 k-points) on 16 vCPUs (Intel Xeon), summing to 5.0 min.", "r²SCAN+U+SOC single point with band energies (24 atoms, 16 k-points, bands at 17 k-points): 4.5 min on 16 vCPUs (Intel Xeon).", "Together these used 4.0 vCPU-hours."]}}